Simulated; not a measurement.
{"material": "amorphous Nd₀.₉Al₀.₁O₁.₅ on GaN", "family": "amorphous insulators on GaN and silicon carbide", "design": {"channel": "GaN", "host": "Nd", "guest": "Al", "share": 0.1, "nitrogen": 0}, "what": "one periodic stack of amorphous Nd₀.₉Al₀.₁O₁.₅ and GaN(0001), with two interfaces", "formula": "Al4Ga120Nd36H18N120O69", "method": "Quenched from the melt with the learned potential PET-MAD, and partly relaxed in r²SCAN (our DFT code) with the channel's inner planes held. The barriers use this stack's line-up, HSE06 edges for the channel, and dielectric-dependent PBE0 edges for the vibrating glass. The channel is two mirrored halves, whose backs are capped with hydrogen and face each other across a gap.", "check_against_measurements": {"summary": "Barriers for holes were compared with 18 photoemission values from three groups, mostly of simple oxides on GaN. A change of insulator within one group's values was 0.63 eV off, against 1.03 eV for predicting no change, but among the metal oxides alone it was hardly better than predicting no change. Barriers for electrons failed the same check (1.6 eV off, no better than no change), and oxynitrides, the interface's own dipole and the other properties are unchecked.", "properties": {"barrier for holes": {"bar": "missed, with an error in a change of 0.63 eV, where 0.5 was allowed and predicting no change gives 1.03", "least_change_taken_as_resolved": "0.65 eV"}}, "failed": {"barrier for electrons": "an error in a change of 1.63 eV, against a bar of 0.50 and 1.60 for predicting no change"}}, "known_limit": "Against 12 measured cases on GaN and SiC, ten of this method's conduction edges were within about 0.8 eV, as often high as low. MgO's was about 3 eV too low, and that of an oxide of Al and Ti 1.5 eV too high. So a change in the barrier for electrons between insulators was no better than predicting none. Where our DFT code holds a lanthanide's 4f shell in the core, it uses pslibrary's PAW files with an added f projector. That projector was set by agreement with VASP, so a repeat in VASP isn't wholly independent.", "caveats": ["The learned potential treated Nd as La. DFT has Nd with its 4f shell in the core, so the edges leave out any 4f levels.", "By our own rule, a cell is partly crystallised if its cations' strongest Bragg peak is over half a perfect crystal's. Glassy ones have 0.15 to 0.4 of it, and some lie between.", "The hybrid's gaps of these glasses can miss those of real films by about 2 eV either way. Silica's is 9.9 eV against a measured 8.9 (Afanas'ev and Stesmans, 2000), and MgO's barriers on GaN are 2.3 eV for holes and 0.1 for electrons, against a measured 1.2 and 2.8 (Supardan and colleagues, 2019)."], "quench_ps": 13.8, "partly_crystallised": false, "strongest_bragg_peak_of_the_cations": 0.266, "barriers_ev": {"electrons": 1.742, "holes": 0.341}, "r2scan_gap_at_one_k_point_ev": 1.665, "largest_force_left_ev_angstrom": 0.099, "structure_from_learned_potential": {"lattice_angstrom": [[9.567, 5.524, 0.0], [-9.567, 5.524, 0.0], [0.0, 0.0, 48.714]], "sites_fractional": [["Ga", 0.9955, 0.5021, 0.5766], ["Ga", 0.1783, 0.841, 0.5799], ["Ga", 0.01, 0.0086, 0.5742], ["Ga", 0.1699, 0.3377, 0.578], ["Ga", 0.3394, 0.667, 0.5774], ["Ga", 0.3368, 0.1716, 0.577], ["Ga", 0.5016, 0.4996, 0.5767], ["Ga", 0.6684, 0.8359, 0.5662], ["Ga", 0.517, 0.0007, 0.5756], ["Ga", 0.6652, 0.3332, 0.5777], ["Ga", 0.8384, 0.6751, 0.5782], ["Ga", 0.8366, 0.175, 0.5634], ["N", 0.1698, 0.669, 0.5651], ["N", 0.346, 0.0046, 0.5645], ["N", 0.1733, 0.1748, 0.5621], ["N", 0.3366, 0.5017, 0.5629], ["N", 0.5, 0.8315, 0.5608], ["N", 0.5033, 0.3358, 0.5628], ["N", 0.6712, 0.6698, 0.5627], ["N", 0.8364, 0.0043, 0.561], ["N", 0.6687, 0.1724, 0.5606], ["N", 0.83, 0.5042, 0.5637], ["N", 0.0077, 0.8377, 0.564], ["N", 0.0053, 0.3407, 0.5618], ["Ga", 0.1675, 0.6681, 0.524], ["Ga", 0.3337, 0.0005, 0.5238], ["Ga", 0.1691, 0.1691, 0.5226], ["Ga", 0.3341, 0.5004, 0.5232], ["Ga", 0.4967, 0.8326, 0.521], ["Ga", 0.4999, 0.3331, 0.5231], ["Ga", 0.667, 0.6631, 0.5219], ["Ga", 0.8356, 0.9995, 0.5198], ["Ga", 0.6626, 0.1676, 0.5208], ["Ga", 0.8323, 0.5001, 0.5234], ["Ga", 0.0015, 0.8326, 0.5235], ["Ga", 0.006, 0.3391, 0.5213], ["N", 0.0, 0.5, 0.5095], ["N", 0.1667, 0.8333, 0.5095], ["N", 0.0, 0.0, 0.5095], ["N", 0.1667, 0.3333, 0.5095], ["N", 0.3333, 0.6667, 0.5095], ["N", 0.3333, 0.1667, 0.5095], ["N", 0.5, 0.5, 0.5095], ["N", 0.6667, 0.8333, 0.5095], ["N", 0.5, 0.0, 0.5095], ["N", 0.6667, 0.3333, 0.5095], ["N", 0.8333, 0.6667, 0.5095], ["N", 0.8333, 0.1667, 0.5095], ["Ga", 0.0, 0.5, 0.4693], ["Ga", 0.1667, 0.8333, 0.4693], ["Ga", 0.0, 0.0, 0.4693], ["Ga", 0.1667, 0.3333, 0.4693], ["Ga", 0.3333, 0.6667, 0.4693], ["Ga", 0.3333, 0.1667, 0.4693], ["Ga", 0.5, 0.5, 0.4693], ["Ga", 0.6667, 0.8333, 0.4693], ["Ga", 0.5, 0.0, 0.4693], ["Ga", 0.6667, 0.3333, 0.4693], ["Ga", 0.8333, 0.6667, 0.4693], ["Ga", 0.8333, 0.1667, 0.4693], ["N", 0.1667, 0.6667, 0.4562], ["N", 0.3333, 1.0, 0.4562], ["N", 0.1667, 0.1667, 0.4562], ["N", 0.3333, 0.5, 0.4562], ["N", 0.5, 0.8333, 0.4562], ["N", 0.5, 0.3333, 0.4562], ["N", 0.6667, 0.6667, 0.4562], ["N", 0.8333, 1.0, 0.4562], ["N", 0.6667, 0.1667, 0.4562], ["N", 0.8333, 0.5, 0.4562], ["N", 0.0, 0.8333, 0.4562], ["N", 1.0, 0.3333, 0.4562], ["Ga", 0.1667, 0.6667, 0.416], ["Ga", 0.3333, 1.0, 0.416], ["Ga", 0.1667, 0.1667, 0.416], ["Ga", 0.3333, 0.5, 0.416], ["Ga", 0.5, 0.8333, 0.416], ["Ga", 0.5, 0.3333, 0.416], ["Ga", 0.6667, 0.6667, 0.416], ["Ga", 0.8333, 1.0, 0.416], ["Ga", 0.6667, 0.1667, 0.416], ["Ga", 0.8333, 0.5, 0.416], ["Ga", 0.0, 0.8333, 0.416], ["Ga", 1.0, 0.3333, 0.416], ["N", 0.0, 0.5, 0.4029], ["N", 0.1667, 0.8333, 0.4029], ["N", 0.0, 0.0, 0.4029], ["N", 0.1667, 0.3333, 0.4029], ["N", 0.3333, 0.6667, 0.4029], ["N", 0.3333, 0.1667, 0.4029], ["N", 0.5, 0.5, 0.4029], ["N", 0.6667, 0.8333, 0.4029], ["N", 0.5, 0.0, 0.4029], ["N", 0.6667, 0.3333, 0.4029], ["N", 0.8333, 0.6667, 0.4029], ["N", 0.8333, 0.1667, 0.4029], ["Ga", 0.0, 0.5, 0.3627], ["Ga", 0.1667, 0.8333, 0.3627], ["Ga", 0.0, 0.0, 0.3627], ["Ga", 0.1667, 0.3333, 0.3627], ["Ga", 0.3333, 0.6667, 0.3627], ["Ga", 0.3333, 0.1667, 0.3627], ["Ga", 0.5, 0.5, 0.3627], ["Ga", 0.6667, 0.8333, 0.3627], ["Ga", 0.5, 0.0, 0.3627], ["Ga", 0.6667, 0.3333, 0.3627], ["Ga", 0.8333, 0.6667, 0.3627], ["Ga", 0.8333, 0.1667, 0.3627], ["N", 0.1667, 0.6667, 0.3496], ["N", 0.3333, 1.0, 0.3496], ["N", 0.1667, 0.1667, 0.3496], ["N", 0.3333, 0.5, 0.3496], ["N", 0.5, 0.8333, 0.3496], ["N", 0.5, 0.3333, 0.3496], ["N", 0.6667, 0.6667, 0.3496], ["N", 0.8333, 1.0, 0.3496], ["N", 0.6667, 0.1667, 0.3496], ["N", 0.8333, 0.5, 0.3496], ["N", 0.0, 0.8333, 0.3496], ["N", 1.0, 0.3333, 0.3496], ["H", 0.3333, 1.0, 0.3286], ["H", 0.1667, 0.1667, 0.3286], ["H", 0.3333, 0.5, 0.3286], ["H", 0.5, 0.8333, 0.3286], ["H", 0.6667, 0.6667, 0.3286], ["H", 0.6667, 0.1667, 0.3286], ["H", 0.8333, 0.5, 0.3286], ["H", 0.0, 0.8333, 0.3286], ["H", 1.0, 0.3333, 0.3286], ["Ga", 0.9973, 0.4912, 0.0017], ["Ga", 0.1693, 0.8211, 0.9983], ["Ga", 0.0001, 0.9932, 0.0097], ["Ga", 0.1666, 0.3326, 0.9981], ["Ga", 0.336, 0.6649, 0.0102], ["Ga", 0.3295, 0.1596, 0.9979], ["Ga", 0.5049, 0.4971, 0.9995], ["Ga", 0.6679, 0.8332, 0.9986], ["Ga", 0.4962, 0.9962, 0.9984], ["Ga", 0.6682, 0.3253, 0.997], ["Ga", 0.8315, 0.662, 0.9975], ["Ga", 0.8419, 0.1658, 0.002], ["N", 0.1652, 0.6591, 0.0152], ["N", 0.3296, 0.9944, 0.0123], ["N", 0.1666, 0.1657, 0.0129], ["N", 0.3356, 0.4956, 0.0133], ["N", 0.5026, 0.8342, 0.0135], ["N", 0.499, 0.3253, 0.0114], ["N", 0.6687, 0.6672, 0.0126], ["N", 0.8324, 0.9934, 0.0149], ["N", 0.6677, 0.1593, 0.0124], ["N", 0.8308, 0.4963, 0.0125], ["N", 0.0028, 0.8256, 0.0122], ["N", 0.0054, 0.3306, 0.0149], ["Ga", 0.1642, 0.6659, 0.055], ["Ga", 0.333, 0.9996, 0.0525], ["Ga", 0.1696, 0.1695, 0.0539], ["Ga", 0.3337, 0.4966, 0.0542], ["Ga", 0.5034, 0.837, 0.0542], ["Ga", 0.5007, 0.3318, 0.0522], ["Ga", 0.6674, 0.667, 0.0526], ["Ga", 0.831, 0.9993, 0.0548], ["Ga", 0.6665, 0.1666, 0.0527], ["Ga", 0.8317, 0.4989, 0.0526], ["Ga", 1.0, 0.8287, 0.0538], ["Ga", 0.0011, 0.3333, 0.054], ["N", 0.0, 0.5, 0.0665], ["N", 0.1667, 0.8333, 0.0665], ["N", 0.0, 0.0, 0.0665], ["N", 0.1667, 0.3333, 0.0665], ["N", 0.3333, 0.6667, 0.0665], ["N", 0.3333, 0.1667, 0.0665], ["N", 0.5, 0.5, 0.0665], ["N", 0.6667, 0.8333, 0.0665], ["N", 0.5, 0.0, 0.0665], ["N", 0.6667, 0.3333, 0.0665], ["N", 0.8333, 0.6667, 0.0665], ["N", 0.8333, 0.1667, 0.0665], ["Ga", 0.0, 0.5, 0.1066], ["Ga", 0.1667, 0.8333, 0.1066], ["Ga", 0.0, 0.0, 0.1066], ["Ga", 0.1667, 0.3333, 0.1066], ["Ga", 0.3333, 0.6667, 0.1066], ["Ga", 0.3333, 0.1667, 0.1066], ["Ga", 0.5, 0.5, 0.1066], ["Ga", 0.6667, 0.8333, 0.1066], ["Ga", 0.5, 0.0, 0.1066], ["Ga", 0.6667, 0.3333, 0.1066], ["Ga", 0.8333, 0.6667, 0.1066], ["Ga", 0.8333, 0.1667, 0.1066], ["N", 0.1667, 0.6667, 0.1198], ["N", 0.3333, 1.0, 0.1198], ["N", 0.1667, 0.1667, 0.1198], ["N", 0.3333, 0.5, 0.1198], ["N", 0.5, 0.8333, 0.1198], ["N", 0.5, 0.3333, 0.1198], ["N", 0.6667, 0.6667, 0.1198], ["N", 0.8333, 1.0, 0.1198], ["N", 0.6667, 0.1667, 0.1198], ["N", 0.8333, 0.5, 0.1198], ["N", 0.0, 0.8333, 0.1198], ["N", 1.0, 0.3333, 0.1198], ["Ga", 0.1667, 0.6667, 0.1599], ["Ga", 0.3333, 1.0, 0.1599], ["Ga", 0.1667, 0.1667, 0.1599], ["Ga", 0.3333, 0.5, 0.1599], ["Ga", 0.5, 0.8333, 0.1599], ["Ga", 0.5, 0.3333, 0.1599], ["Ga", 0.6667, 0.6667, 0.1599], ["Ga", 0.8333, 1.0, 0.1599], ["Ga", 0.6667, 0.1667, 0.1599], ["Ga", 0.8333, 0.5, 0.1599], ["Ga", 0.0, 0.8333, 0.1599], ["Ga", 1.0, 0.3333, 0.1599], ["N", 0.0, 0.5, 0.1731], ["N", 0.1667, 0.8333, 0.1731], ["N", 0.0, 0.0, 0.1731], ["N", 0.1667, 0.3333, 0.1731], ["N", 0.3333, 0.6667, 0.1731], ["N", 0.3333, 0.1667, 0.1731], ["N", 0.5, 0.5, 0.1731], ["N", 0.6667, 0.8333, 0.1731], ["N", 0.5, 0.0, 0.1731], ["N", 0.6667, 0.3333, 0.1731], ["N", 0.8333, 0.6667, 0.1731], ["N", 0.8333, 0.1667, 0.1731], ["Ga", 0.0, 0.5, 0.2133], ["Ga", 0.1667, 0.8333, 0.2133], ["Ga", 0.0, 0.0, 0.2133], ["Ga", 0.1667, 0.3333, 0.2133], ["Ga", 0.3333, 0.6667, 0.2133], ["Ga", 0.3333, 0.1667, 0.2133], ["Ga", 0.5, 0.5, 0.2133], ["Ga", 0.6667, 0.8333, 0.2133], ["Ga", 0.5, 0.0, 0.2133], ["Ga", 0.6667, 0.3333, 0.2133], ["Ga", 0.8333, 0.6667, 0.2133], ["Ga", 0.8333, 0.1667, 0.2133], ["N", 0.1667, 0.6667, 0.2264], ["N", 0.3333, 1.0, 0.2264], ["N", 0.1667, 0.1667, 0.2264], ["N", 0.3333, 0.5, 0.2264], ["N", 0.5, 0.8333, 0.2264], ["N", 0.5, 0.3333, 0.2264], ["N", 0.6667, 0.6667, 0.2264], ["N", 0.8333, 1.0, 0.2264], ["N", 0.6667, 0.1667, 0.2264], ["N", 0.8333, 0.5, 0.2264], ["N", 0.0, 0.8333, 0.2264], ["N", 1.0, 0.3333, 0.2264], ["H", 0.3333, 1.0, 0.2473], ["H", 0.1667, 0.1667, 0.2473], ["H", 0.3333, 0.5, 0.2473], ["H", 0.5, 0.8333, 0.2473], ["H", 0.6667, 0.6667, 0.2473], ["H", 0.6667, 0.1667, 0.2473], ["H", 0.8333, 0.5, 0.2473], ["H", 0.0, 0.8333, 0.2473], ["H", 1.0, 0.3333, 0.2473], ["Nd", 0.5269, 0.6413, 0.7915], ["Nd", 0.5005, 0.9611, 0.7416], ["O", 0.4282, 0.0177, 0.7821], ["Nd", 0.7406, 0.6083, 0.8622], ["O", 0.858, 0.0603, 0.9084], ["Nd", 0.8514, 0.9676, 0.7611], ["O", 0.7829, 0.278, 0.906], ["O", 0.3999, 0.5633, 0.9163], ["O", 0.6601, 0.7402, 0.8856], ["Nd", 0.7934, 0.4982, 0.6416], ["O", 0.2677, 0.1826, 0.8384], ["O", 0.0124, 0.4776, 0.9652], ["Nd", 0.2881, 0.9599, 0.9334], ["O", 0.6835, 0.4922, 0.9045], ["O", 0.3098, 0.6812, 0.7968], ["O", 0.6135, 0.5216, 0.7589], ["O", 0.7722, 0.4997, 0.6953], ["O", 0.0327, 0.4407, 0.8046], ["O", 0.7494, 0.3506, 0.7774], ["O", 0.3159, 0.7738, 0.8589], ["O", 0.8847, 0.1584, 0.966], ["Nd", 0.1652, 0.5751, 0.6389], ["O", 0.9963, 0.0375, 0.6101], ["O", 0.1927, 0.3441, 0.9605], ["Nd", 0.3205, 0.1103, 0.7024], ["O", 0.1837, 0.7755, 0.9627], ["Nd", 0.0072, 0.3116, 0.8882], ["O", 0.8549, 0.4572, 0.8527], ["O", 0.7337, 0.1108, 0.7305], ["O", 0.8464, 0.2331, 0.6624], ["Nd", 0.7659, 0.9554, 0.8635], ["Nd", 0.6995, 0.0984, 0.94], ["Nd", 0.0264, 0.9068, 0.6413], ["O", 0.4806, 0.0422, 0.68], ["Nd", 0.4056, 0.6111, 0.8701], ["O", 0.4803, 0.989, 0.9608], ["Nd", 0.4526, 0.9034, 0.8237], ["O", 0.6532, 0.2973, 0.6147], ["O", 0.4018, 0.4036, 0.8044], ["Al", 0.1658, 0.5477, 0.7799], ["O", 0.0852, 0.9464, 0.9171], ["Al", 0.9415, 0.8356, 0.8188], ["O", 0.2864, 0.136, 0.9605], ["Al", 0.432, 0.3307, 0.8337], ["O", 0.5654, 0.7823, 0.8328], ["O", 0.1934, 0.4112, 0.7658], ["Nd", 0.5004, 0.2773, 0.7749], ["O", 0.0885, 0.5324, 0.9094], ["Nd", 0.0087, 0.6306, 0.7096], ["O", 0.0245, 0.6624, 0.6637], ["Nd", 0.1721, 0.9235, 0.7708], ["O", 0.9297, 0.8551, 0.8543], ["Nd", 0.0288, 0.0926, 0.9424], ["O", 0.7687, 0.6986, 0.8095], ["O", 0.5287, 0.5898, 0.6701], ["O", 0.5226, 0.2084, 0.7306], ["O", 0.8033, 0.9289, 0.6498], ["Nd", 0.8624, 0.4948, 0.9346], ["Nd", 0.387, 0.3434, 0.9291], ["Nd", 0.5566, 0.4847, 0.7073], ["Nd", 0.0389, 0.2478, 0.6888], ["O", 0.9581, 0.3986, 0.71], ["O", 0.9632, 0.4863, 0.6136], ["Al", 0.2079, 0.2796, 0.7466], ["Nd", 0.6094, 0.2648, 0.8789], ["O", 0.1778, 0.4516, 0.8536], ["Nd", 0.8395, 0.1143, 0.6259], ["O", 0.6491, 0.0859, 0.8508], ["O", 0.8303, 0.6662, 0.96], ["O", 0.5923, 0.0, 0.6102], ["Nd", 0.5959, 0.7301, 0.6355], ["O", 0.946, 0.794, 0.7478], ["O", 0.9874, 0.1506, 0.8528], ["O", 0.4982, 0.4557, 0.8598], ["O", 0.3347, 0.1792, 0.6143], ["O", 0.4918, 0.2979, 0.6726], ["O", 0.2613, 0.9019, 0.7291], ["O", 0.2502, 0.166, 0.7644], ["Nd", 0.4536, 0.0785, 0.635], ["O", 0.6739, 0.8615, 0.9616], ["Nd", 0.9187, 0.3103, 0.754], ["O", 0.1624, 0.2379, 0.9061], ["Nd", 0.0994, 0.6078, 0.8414], ["O", 0.3745, 0.6865, 0.6144], ["O", 0.5639, 0.2868, 0.8271], ["Nd", 0.2257, 0.573, 0.9452], ["O", 0.6884, 0.3083, 0.9602], ["O", 0.3977, 0.1535, 0.9004], ["O", 0.3158, 0.3287, 0.7176], ["O", 0.1523, 0.1092, 0.6701], ["Nd", 0.6956, 0.2445, 0.6959], ["Nd", 0.1374, 0.0593, 0.8752], ["O", 0.1561, 0.3589, 0.6144], ["Nd", 0.1187, 0.2506, 0.8137], ["O", 0.6069, 0.8371, 0.7628], ["Nd", 0.7848, 0.2743, 0.8193], ["O", 0.0616, 0.5844, 0.7573], ["O", 0.5109, 0.505, 0.9624], ["O", 0.8741, 0.1485, 0.7909], ["O", 0.004, 0.9831, 0.798], ["O", 0.0443, 0.7575, 0.81], ["O", 0.0297, 0.1736, 0.736], ["Nd", 0.3385, 0.3525, 0.6441], ["O", 0.1993, 0.8678, 0.6172], ["Nd", 0.8446, 0.5973, 0.7752], ["Nd", 0.6616, 0.6905, 0.9334], ["O", 0.5183, 0.512, 0.6138], ["O", 0.8295, 0.6932, 0.6161], ["O", 0.2001, 0.4374, 0.6687]]}, "structure_after_r2scan": {"lattice_angstrom": [[9.567, 5.524, 0.0], [-9.567, 5.524, 0.0], [0.0, 0.0, 48.714]], "sites_fractional": [["Ga", 0.9935, 0.5013, 0.5777], ["Ga", 0.1741, 0.8402, 0.5804], ["Ga", 0.0068, 0.0086, 0.5756], ["Ga", 0.1688, 0.3387, 0.5784], ["Ga", 0.3372, 0.6663, 0.5782], ["Ga", 0.3336, 0.1702, 0.578], ["Ga", 0.4977, 0.4968, 0.5772], ["Ga", 0.6659, 0.8341, 0.5673], ["Ga", 0.513, 0.0008, 0.5774], ["Ga", 0.664, 0.3339, 0.5787], ["Ga", 0.8359, 0.6739, 0.5788], ["Ga", 0.8345, 0.1742, 0.5658], ["N", 0.1678, 0.6683, 0.5654], ["N", 0.343, 0.0038, 0.565], ["N", 0.1704, 0.1738, 0.5626], ["N", 0.3357, 0.5028, 0.5629], ["N", 0.4987, 0.8329, 0.5617], ["N", 0.501, 0.3339, 0.5632], ["N", 0.6682, 0.6679, 0.563], ["N", 0.8337, 0.0035, 0.5614], ["N", 0.6666, 0.1718, 0.5616], ["N", 0.8288, 0.5036, 0.564], ["N", 0.0043, 0.8379, 0.5642], ["N", 0.0025, 0.3399, 0.5623], ["Ga", 0.167, 0.6678, 0.5245], ["Ga", 0.3337, 0.0005, 0.5244], ["Ga", 0.1688, 0.1689, 0.5232], ["Ga", 0.3339, 0.5006, 0.5235], ["Ga", 0.4964, 0.8328, 0.5218], ["Ga", 0.4997, 0.3328, 0.5236], ["Ga", 0.6668, 0.6631, 0.5224], ["Ga", 0.8354, 0.0, 0.5206], ["Ga", 0.663, 0.1676, 0.5217], ["Ga", 0.8322, 0.5001, 0.5239], ["Ga", 0.0012, 0.8329, 0.524], ["Ga", 0.0048, 0.3383, 0.522], ["N", 0.0, 0.5, 0.5095], ["N", 0.1667, 0.8333, 0.5095], ["N", 0.0, 0.0, 0.5095], ["N", 0.1667, 0.3333, 0.5095], ["N", 0.3333, 0.6667, 0.5095], ["N", 0.3333, 0.1667, 0.5095], ["N", 0.5, 0.5, 0.5095], ["N", 0.6667, 0.8333, 0.5095], ["N", 0.5, 0.0, 0.5095], ["N", 0.6667, 0.3333, 0.5095], ["N", 0.8333, 0.6667, 0.5095], ["N", 0.8333, 0.1667, 0.5095], ["Ga", 0.0, 0.5, 0.4693], ["Ga", 0.1667, 0.8333, 0.4693], ["Ga", 0.0, 0.0, 0.4693], ["Ga", 0.1667, 0.3333, 0.4693], ["Ga", 0.3333, 0.6667, 0.4693], ["Ga", 0.3333, 0.1667, 0.4693], ["Ga", 0.5, 0.5, 0.4693], ["Ga", 0.6667, 0.8333, 0.4693], ["Ga", 0.5, 0.0, 0.4693], ["Ga", 0.6667, 0.3333, 0.4693], ["Ga", 0.8333, 0.6667, 0.4693], ["Ga", 0.8333, 0.1667, 0.4693], ["N", 0.1667, 0.6667, 0.4562], ["N", 0.3333, 1.0, 0.4562], ["N", 0.1667, 0.1667, 0.4562], ["N", 0.3333, 0.5, 0.4562], ["N", 0.5, 0.8333, 0.4562], ["N", 0.5, 0.3333, 0.4562], ["N", 0.6667, 0.6667, 0.4562], ["N", 0.8333, 1.0, 0.4562], ["N", 0.6667, 0.1667, 0.4562], ["N", 0.8333, 0.5, 0.4562], ["N", 0.0, 0.8333, 0.4562], ["N", 1.0, 0.3333, 0.4562], ["Ga", 0.1667, 0.6667, 0.416], ["Ga", 0.3333, 1.0, 0.416], ["Ga", 0.1667, 0.1667, 0.416], ["Ga", 0.3333, 0.5, 0.416], ["Ga", 0.5, 0.8333, 0.416], ["Ga", 0.5, 0.3333, 0.416], ["Ga", 0.6667, 0.6667, 0.416], ["Ga", 0.8333, 1.0, 0.416], ["Ga", 0.6667, 0.1667, 0.416], ["Ga", 0.8333, 0.5, 0.416], ["Ga", 0.0, 0.8333, 0.416], ["Ga", 1.0, 0.3333, 0.416], ["N", 0.0, 0.5, 0.4029], ["N", 0.1667, 0.8333, 0.4029], ["N", 0.0, 0.0, 0.4029], ["N", 0.1667, 0.3333, 0.4029], ["N", 0.3333, 0.6667, 0.4029], ["N", 0.3333, 0.1667, 0.4029], ["N", 0.5, 0.5, 0.4029], ["N", 0.6667, 0.8333, 0.4029], ["N", 0.5, 0.0, 0.4029], ["N", 0.6667, 0.3333, 0.4029], ["N", 0.8333, 0.6667, 0.4029], ["N", 0.8333, 0.1667, 0.4029], ["Ga", 0.0, 0.5, 0.3627], ["Ga", 0.1667, 0.8333, 0.3627], ["Ga", 0.0, 0.0, 0.3627], ["Ga", 0.1667, 0.3333, 0.3627], ["Ga", 0.3333, 0.6667, 0.3627], ["Ga", 0.3333, 0.1667, 0.3627], ["Ga", 0.5, 0.5, 0.3627], ["Ga", 0.6667, 0.8333, 0.3627], ["Ga", 0.5, 0.0, 0.3627], ["Ga", 0.6667, 0.3333, 0.3627], ["Ga", 0.8333, 0.6667, 0.3627], ["Ga", 0.8333, 0.1667, 0.3627], ["N", 0.1667, 0.6667, 0.3496], ["N", 0.3333, 1.0, 0.3496], ["N", 0.1667, 0.1667, 0.3496], ["N", 0.3333, 0.5, 0.3496], ["N", 0.5, 0.8333, 0.3496], ["N", 0.5, 0.3333, 0.3496], ["N", 0.6667, 0.6667, 0.3496], ["N", 0.8333, 1.0, 0.3496], ["N", 0.6667, 0.1667, 0.3496], ["N", 0.8333, 0.5, 0.3496], ["N", 0.0, 0.8333, 0.3496], ["N", 1.0, 0.3333, 0.3496], ["H", 0.3333, 1.0, 0.3286], ["H", 0.1667, 0.1667, 0.3286], ["H", 0.3333, 0.5, 0.3286], ["H", 0.5, 0.8333, 0.3286], ["H", 0.6667, 0.6667, 0.3286], ["H", 0.6667, 0.1667, 0.3286], ["H", 0.8333, 0.5, 0.3286], ["H", 0.0, 0.8333, 0.3286], ["H", 1.0, 0.3333, 0.3286], ["Ga", 0.9929, 0.4925, 0.0011], ["Ga", 0.1694, 0.8222, 0.997], ["Ga", 0.9992, 0.9948, 0.0085], ["Ga", 0.1643, 0.3358, 0.9973], ["Ga", 0.3343, 0.6658, 0.0087], ["Ga", 0.3269, 0.1636, 0.9977], ["Ga", 0.5025, 0.498, 0.9982], ["Ga", 0.6665, 0.8345, 0.9977], ["Ga", 0.4941, 0.9986, 0.9974], ["Ga", 0.6668, 0.3263, 0.997], ["Ga", 0.8276, 0.6614, 0.9962], ["Ga", 0.8385, 0.1668, 0.0018], ["N", 0.1637, 0.6604, 0.0146], ["N", 0.3275, 0.9968, 0.0119], ["N", 0.1642, 0.1685, 0.013], ["N", 0.3343, 0.497, 0.013], ["N", 0.5005, 0.8356, 0.0129], ["N", 0.4978, 0.3274, 0.0113], ["N", 0.6661, 0.6678, 0.0121], ["N", 0.8314, 0.9943, 0.0145], ["N", 0.6653, 0.16, 0.0127], ["N", 0.8276, 0.4977, 0.0127], ["N", 0.0013, 0.8263, 0.0112], ["N", 0.0029, 0.3326, 0.0145], ["Ga", 0.1642, 0.6659, 0.0543], ["Ga", 0.3328, 0.9999, 0.052], ["Ga", 0.169, 0.1696, 0.0535], ["Ga", 0.3337, 0.4971, 0.0536], ["Ga", 0.503, 0.8369, 0.0535], ["Ga", 0.5006, 0.3323, 0.0518], ["Ga", 0.667, 0.6669, 0.052], ["Ga", 0.831, 0.9993, 0.0543], ["Ga", 0.6659, 0.1664, 0.0525], ["Ga", 0.8311, 0.4992, 0.0524], ["Ga", 0.9998, 0.8286, 0.053], ["Ga", 0.001, 0.3336, 0.0535], ["N", 0.0, 0.5, 0.0665], ["N", 0.1667, 0.8333, 0.0665], ["N", 0.0, 0.0, 0.0665], ["N", 0.1667, 0.3333, 0.0665], ["N", 0.3333, 0.6667, 0.0665], ["N", 0.3333, 0.1667, 0.0665], ["N", 0.5, 0.5, 0.0665], ["N", 0.6667, 0.8333, 0.0665], ["N", 0.5, 0.0, 0.0665], ["N", 0.6667, 0.3333, 0.0665], ["N", 0.8333, 0.6667, 0.0665], ["N", 0.8333, 0.1667, 0.0665], ["Ga", 0.0, 0.5, 0.1066], ["Ga", 0.1667, 0.8333, 0.1066], ["Ga", 0.0, 0.0, 0.1066], ["Ga", 0.1667, 0.3333, 0.1066], ["Ga", 0.3333, 0.6667, 0.1066], ["Ga", 0.3333, 0.1667, 0.1066], ["Ga", 0.5, 0.5, 0.1066], ["Ga", 0.6667, 0.8333, 0.1066], ["Ga", 0.5, 0.0, 0.1066], ["Ga", 0.6667, 0.3333, 0.1066], ["Ga", 0.8333, 0.6667, 0.1066], ["Ga", 0.8333, 0.1667, 0.1066], ["N", 0.1667, 0.6667, 0.1198], ["N", 0.3333, 1.0, 0.1198], ["N", 0.1667, 0.1667, 0.1198], ["N", 0.3333, 0.5, 0.1198], ["N", 0.5, 0.8333, 0.1198], ["N", 0.5, 0.3333, 0.1198], ["N", 0.6667, 0.6667, 0.1198], ["N", 0.8333, 1.0, 0.1198], ["N", 0.6667, 0.1667, 0.1198], ["N", 0.8333, 0.5, 0.1198], ["N", 0.0, 0.8333, 0.1198], ["N", 1.0, 0.3333, 0.1198], ["Ga", 0.1667, 0.6667, 0.1599], ["Ga", 0.3333, 1.0, 0.1599], ["Ga", 0.1667, 0.1667, 0.1599], ["Ga", 0.3333, 0.5, 0.1599], ["Ga", 0.5, 0.8333, 0.1599], ["Ga", 0.5, 0.3333, 0.1599], ["Ga", 0.6667, 0.6667, 0.1599], ["Ga", 0.8333, 1.0, 0.1599], ["Ga", 0.6667, 0.1667, 0.1599], ["Ga", 0.8333, 0.5, 0.1599], ["Ga", 0.0, 0.8333, 0.1599], ["Ga", 1.0, 0.3333, 0.1599], ["N", 0.0, 0.5, 0.1731], ["N", 0.1667, 0.8333, 0.1731], ["N", 0.0, 0.0, 0.1731], ["N", 0.1667, 0.3333, 0.1731], ["N", 0.3333, 0.6667, 0.1731], ["N", 0.3333, 0.1667, 0.1731], ["N", 0.5, 0.5, 0.1731], ["N", 0.6667, 0.8333, 0.1731], ["N", 0.5, 0.0, 0.1731], ["N", 0.6667, 0.3333, 0.1731], ["N", 0.8333, 0.6667, 0.1731], ["N", 0.8333, 0.1667, 0.1731], ["Ga", 0.0, 0.5, 0.2133], ["Ga", 0.1667, 0.8333, 0.2133], ["Ga", 0.0, 0.0, 0.2133], ["Ga", 0.1667, 0.3333, 0.2133], ["Ga", 0.3333, 0.6667, 0.2133], ["Ga", 0.3333, 0.1667, 0.2133], ["Ga", 0.5, 0.5, 0.2133], ["Ga", 0.6667, 0.8333, 0.2133], ["Ga", 0.5, 0.0, 0.2133], ["Ga", 0.6667, 0.3333, 0.2133], ["Ga", 0.8333, 0.6667, 0.2133], ["Ga", 0.8333, 0.1667, 0.2133], ["N", 0.1667, 0.6667, 0.2264], ["N", 0.3333, 1.0, 0.2264], ["N", 0.1667, 0.1667, 0.2264], ["N", 0.3333, 0.5, 0.2264], ["N", 0.5, 0.8333, 0.2264], ["N", 0.5, 0.3333, 0.2264], ["N", 0.6667, 0.6667, 0.2264], ["N", 0.8333, 1.0, 0.2264], ["N", 0.6667, 0.1667, 0.2264], ["N", 0.8333, 0.5, 0.2264], ["N", 0.0, 0.8333, 0.2264], ["N", 1.0, 0.3333, 0.2264], ["H", 0.3333, 1.0, 0.2473], ["H", 0.1667, 0.1667, 0.2473], ["H", 0.3333, 0.5, 0.2473], ["H", 0.5, 0.8333, 0.2473], ["H", 0.6667, 0.6667, 0.2473], ["H", 0.6667, 0.1667, 0.2473], ["H", 0.8333, 0.5, 0.2473], ["H", 0.0, 0.8333, 0.2473], ["H", 1.0, 0.3333, 0.2473], ["Nd", 0.5114, 0.6394, 0.7918], ["Nd", 0.4731, 0.9617, 0.7422], ["O", 0.3978, 0.015, 0.782], ["Nd", 0.7147, 0.6159, 0.8614], ["O", 0.8451, 0.0665, 0.9073], ["Nd", 0.8156, 0.9896, 0.7629], ["O", 0.7613, 0.2751, 0.9055], ["O", 0.387, 0.5752, 0.9162], ["O", 0.6441, 0.7482, 0.8863], ["Nd", 0.7946, 0.506, 0.6429], ["O", 0.2421, 0.194, 0.8408], ["O", 0.9966, 0.4857, 0.9646], ["Nd", 0.2826, 0.9858, 0.9337], ["O", 0.6682, 0.4973, 0.9036], ["O", 0.2948, 0.675, 0.7973], ["O", 0.5881, 0.5199, 0.7587], ["O", 0.7531, 0.4868, 0.6934], ["O", 0.0138, 0.4454, 0.8047], ["O", 0.7274, 0.3522, 0.7779], ["O", 0.2958, 0.7726, 0.8565], ["O", 0.8744, 0.1597, 0.9658], ["Nd", 0.1613, 0.5892, 0.6393], ["O", 0.9847, 0.0334, 0.6112], ["O", 0.1818, 0.3523, 0.9598], ["Nd", 0.3036, 0.1083, 0.7025], ["O", 0.1934, 0.784, 0.9614], ["Nd", 0.9811, 0.3134, 0.8867], ["O", 0.8385, 0.4611, 0.8528], ["O", 0.7086, 0.1172, 0.7354], ["O", 0.8284, 0.2028, 0.6664], ["Nd", 0.7401, 0.9584, 0.8624], ["Nd", 0.6929, 0.1043, 0.9395], ["Nd", 0.018, 0.9009, 0.6423], ["O", 0.4705, 0.0412, 0.684], ["Nd", 0.3874, 0.6201, 0.8693], ["O", 0.4783, 0.9999, 0.9601], ["Nd", 0.4356, 0.897, 0.8212], ["O", 0.6528, 0.3059, 0.616], ["O", 0.3761, 0.4006, 0.804], ["Al", 0.1506, 0.5489, 0.7797], ["O", 0.0797, 0.9632, 0.9168], ["Al", 0.9125, 0.8279, 0.8169], ["O", 0.2763, 0.148, 0.9609], ["Al", 0.4087, 0.3351, 0.8342], ["O", 0.5502, 0.7793, 0.8333], ["O", 0.1681, 0.4029, 0.7672], ["Nd", 0.4755, 0.2748, 0.7755], ["O", 0.0576, 0.5309, 0.9081], ["Nd", 0.9891, 0.6298, 0.7107], ["O", 0.0163, 0.672, 0.6639], ["Nd", 0.1407, 0.9174, 0.7687], ["O", 0.903, 0.8609, 0.8521], ["Nd", 0.019, 0.108, 0.9402], ["O", 0.7391, 0.6826, 0.8103], ["O", 0.5046, 0.5632, 0.6714], ["O", 0.5062, 0.2343, 0.7297], ["O", 0.784, 0.8936, 0.6506], ["Nd", 0.8401, 0.4877, 0.9329], ["Nd", 0.365, 0.3521, 0.9271], ["Nd", 0.5375, 0.46, 0.7088], ["Nd", 0.0345, 0.2623, 0.6908], ["O", 0.9376, 0.3928, 0.711], ["O", 0.9619, 0.4902, 0.6147], ["Al", 0.1831, 0.2715, 0.747], ["Nd", 0.5937, 0.2713, 0.8779], ["O", 0.159, 0.4521, 0.8525], ["Nd", 0.8156, 0.082, 0.63], ["O", 0.626, 0.0856, 0.8493], ["O", 0.817, 0.6603, 0.9589], ["O", 0.5871, 0.0094, 0.6123], ["Nd", 0.575, 0.7044, 0.6374], ["O", 0.9312, 0.7563, 0.7428], ["O", 0.9582, 0.1533, 0.8522], ["O", 0.476, 0.4676, 0.8591], ["O", 0.3267, 0.1759, 0.6152], ["O", 0.4698, 0.2798, 0.6705], ["O", 0.2403, 0.9025, 0.7281], ["O", 0.2312, 0.159, 0.7632], ["Nd", 0.4628, 0.1073, 0.6382], ["O", 0.6707, 0.8614, 0.9608], ["Nd", 0.9057, 0.321, 0.7556], ["O", 0.141, 0.2523, 0.9049], ["Nd", 0.0777, 0.6092, 0.8399], ["O", 0.3713, 0.6896, 0.6153], ["O", 0.5408, 0.2904, 0.8286], ["Nd", 0.2012, 0.5783, 0.9423], ["O", 0.6865, 0.3062, 0.9606], ["O", 0.3956, 0.174, 0.9029], ["O", 0.2839, 0.3205, 0.7167], ["O", 0.1361, 0.106, 0.67], ["Nd", 0.686, 0.2397, 0.6983], ["Nd", 0.0961, 0.0643, 0.874], ["O", 0.1619, 0.3685, 0.6142], ["Nd", 0.1074, 0.2812, 0.816], ["O", 0.5736, 0.8439, 0.7661], ["Nd", 0.7625, 0.2802, 0.8194], ["O", 0.0454, 0.5799, 0.7571], ["O", 0.5015, 0.5003, 0.9613], ["O", 0.8563, 0.1601, 0.7933], ["O", 0.9622, 0.9583, 0.7925], ["O", 0.0184, 0.752, 0.8088], ["O", 0.0029, 0.1744, 0.7372], ["Nd", 0.3198, 0.3473, 0.6453], ["O", 0.1825, 0.8598, 0.6176], ["Nd", 0.8194, 0.5932, 0.775], ["Nd", 0.6442, 0.6861, 0.9324], ["O", 0.5046, 0.5006, 0.6142], ["O", 0.8219, 0.6889, 0.6165], ["O", 0.1884, 0.4474, 0.668]]}, "definitions": "The barrier for holes is the channel's valence edge less the insulator's, and that for electrons is the insulator's conduction edge less the channel's. By our own rule, the glass's valence edge passes over one filled level for every 20 anions, which in oxides usually puts it 0.2 to 0.7 eV under the highest, and with nitrogen can put it further. Its conduction edge passes over up to as many empty levels that are spread over fewer than ten atoms.", "run_times": ["r²SCAN and HSE06 on the channel's crystal in our DFT code (4 atoms): 11 s on 16 vCPUs (Intel Xeon).", "melt, quench and vibrations of the glass with PET-MAD, 6 runs (95 atoms): 1,573 to 1,672 s each on 4 vCPUs (AMD EPYC).", "r²SCAN relaxation of the glass in our DFT code, 6 runs (95 atoms): 201 to 1,237 s each on 16 vCPUs (Intel Xeon).", "levels of the glass in our DFT code, once with HSE06 and twice with dielectric-dependent PBE0, 6 runs (95 atoms): 348 to 657 s each on 16 vCPUs (Intel Xeon).", "melt and quench of the insulator on the channel with PET-MAD, 10 runs (277 atoms): 1,190 to 2,598 s each on 16 vCPUs (AMD EPYC).", "r²SCAN relaxation of the stack in our DFT code, 10 runs (367 atoms): 561 to 1,844 s each on 16 vCPUs (Intel Xeon)."]}